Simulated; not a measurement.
{"formula": "TaV2Ga", "space_group": "P4/mmm", "property": "magnetic ground state among collinear orders", "method": {"name": "r²SCAN", "program": "dft", "known_error": "On metals of V to Ni other than oxides and halides in our tests, it told rightly whether a magnet has a net moment or is an antiferromagnet in 82 of 96, made strong magnets' net moments 14% too large on average, and gave moments to 13 of 22 that have no magnetic order. Its competing phases and elements may have used any of our builds. Put on one zero, their energies agreed within 0.13 meV per atom in nine of ten, but about one magnetic run in fifty ended in another state."}, "notes": ["The moments are spins alone, and a site's is that within a sphere whose radius is about 0.4 of its atom's shortest bond.", "The values with spin–orbit coupling rest on a further run, with no atom moved and the spins started along c. All the others leave it out.", "Plain r²SCAN's moments in the antiferromagnetic metals that we tested were about right where the measured ones are large, but 1 to 2 μB too high where those are about 2 μB or less. Plain r²SCAN also gives moments, small or large, to many metals that have no magnetic order.", "r²SCAN's large moments on V made several metals' volumes over 5% too large in our tests."], "caution": "Some of these results are doubtful; see the notes after them.", "structure": {"cell": {"a": 3.208, "c": 5.915}, "sites": [["Ta", "1a", 0, 0, 0], ["V", "2h", 0.5, 0.5, 0.2529], ["Ga", "1b", 0, 0, 0.5]], "relaxed_in": "r²SCAN", "starting_structure": "a calculated one from the Alexandria database"}, "values": {"magnetic_order": "antiferromagnetic", "kind_of_order_is_decided_in_this_method": true, "net_moment_μB_per_formula_unit": 0.0, "site_moments_μB": {"V": [1.59, -1.59]}, "with_spin_orbit": {"sizes_of_spin_moments_μB": {"V": 1.57}}, "without_it_on_the_same_k_points": {"sizes_of_spin_moments_μB": {"V": 1.58}}, "list_of_orders": [{"order": "the ground state's order (spins opposed in all of the V–V pairs at 2.92 Å and all at 3.21 Å)", "energy_meV_per_magnetic_atom": -103}, {"order": "spins opposed in all of the V–V pairs at 2.92 Å and none at 3.21 Å (1.3 μB on V)", "energy_meV_per_magnetic_atom": -72}, {"order": "no moments", "energy_meV_per_magnetic_atom": 0}]}, "ground_state": {"method": "r²SCAN", "program": "dft", "energy_above_hull_meV_per_atom": 59}, "notes_on_the_results": {"notes": ["By their coarse meshes of k-points, the list's energies can be several meV off.", "Spins are opposed in all of the V–V pairs at 2.92 Å and in all at 2.99 Å. The spins form alternating (112) layers, 1.8 Å apart.", "This is the lowest state found from 20 collinear starts. The list's distances and energies, per V, are from rougher runs with fewer k-points, on one structure close to the final one. With the two compared states relaxed and with the full k-points, this state lies 76 meV per V below the state without moments."]}}